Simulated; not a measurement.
{"material": "Ag₃Sb with Pd on 4 of 18 Ag sites and Ga on 1 of 6 Sb sites", "family": "alloyed compounds of solder joints and wire bonds", "design": {"compound": "Ag3Sb", "pad_additive": "Pd", "pad_percent": 20, "solder_additive": "Ga", "solder_percent": 20}, "formula": "Ag14Pd4Sb5Ga", "started_from": "a measured structure of the plain compound (Zeitschrift für Metallkunde 50, 442, 1959; Crystallography Open Database 1510041)", "space_group_of_that_start": "Pmmn", "method": "r²SCAN, at 0 K, with the cell and atoms relaxed and without spin–orbit coupling", "check_against_measurements": {"summary": "For plain compounds the change of volume passed its check against diffraction, where differences between two missed by 1.6 percentage points (root mean square, 106 crystals), or 2.1 for those of Fe and Co (19). So did an additive's effect on it in alloys without Fe or Co, missing by 0.8 in 10 series. The heat was compared with calorimetry on 52 crystals, and on 11 additions, whose effects it missed by 3.7 kJ for each mole of atoms, against a bar of 2.5, and the energy above rivals is unchecked.", "properties": {"change of volume": {"bar": "missed, with an error in an additive's effect of 1.01 percentage points in alloys with Fe or Co, the only ones that missed, against a bar of 1 and 1.7 for predicting no change", "least_change_taken_as_resolved": "2.2 percentage points"}, "heat of reaction": {"bar": "missed, with an error in a change of 11 kJ for each mole of atoms, against a bar of 8 and 27 for predicting no change", "least_change_taken_as_resolved": "11.1 kJ/mol of atoms"}}}, "warnings": "The compound is in the lowest of the ordered structures that were tried, which isn't always the one that is known, and it may form only when hot or under pressure. Most measured compounds of Cu, Ni, Fe and Co give out more heat than is calculated, so a positive heat needn't mean that one doesn't form. The rivals are the elements and a list of binary compounds, calculated in the same way, with no solid solutions or ternary compounds. Phonons aren't tested.", "volume_change_on_forming_from_the_solid_elements_percent": -7.86, "heat_of_formation_kJ_per_mole_of_atoms": -7.87, "energy_above_its_rivals_kJ_per_mole_of_atoms": 9.39, "rivals_lowest_mixture_by_shares_of_the_atoms": {"Ag": 0.583, "PdGa": 0.083, "PdSb": 0.083, "PdSb2": 0.25}, "largest_move_of_an_atom_on_relaxing_angstrom": 0.4, "largest_strain_of_the_cells_shape_percent": 1.4, "passes_the_test_of_stability": false, "test_of_stability": "On relaxing, no atom moves by over 0.6 Å and the cell's shape strains by at most 12%. The crystal also lies at most 5 kJ for each mole of atoms above its rivals, or, if the compound without additives already lies above its own rivals, at most 5 kJ more than that.", "volume_cubic_angstrom_per_atom": 18.386, "density_g_per_cm3": 9.838, "structure_before_relaxing": {"cell_angstrom": [[7.0574, 0.0, 0.0], [3.2563, 6.8871, 0.0], [0.5448, 1.4955, 9.0735]], "symbols": ["Ag", "Ag", "Ag", "Ag", "Ag", "Ag", "Sb", "Sb", "Ag", "Ag", "Ag", "Pd", "Ag", "Ag", "Sb", "Sb", "Pd", "Pd", "Pd", "Ag", "Ag", "Ag", "Ga", "Sb"], "fractional_positions": [[0.88867, 0.05567, 0.94433], [0.11133, 0.44433, 0.05567], [0.30533, 0.72233, 0.02767], [0.36133, 0.44433, 0.30567], [0.472, 0.389, 0.861], [0.528, 0.111, 0.139], [0.722, 0.389, 0.111], [0.278, 0.111, 0.889], [0.55533, 0.72233, 0.27767], [0.778, 0.111, 0.389], [0.972, 0.389, 0.361], [0.028, 0.111, 0.639], [0.13867, 0.05567, 0.19433], [0.19467, 0.77767, 0.47233], [0.38867, 0.05567, 0.44433], [0.94467, 0.77767, 0.22233], [0.222, 0.389, 0.611], [0.44467, 0.77767, 0.72233], [0.63867, 0.05567, 0.69433], [0.69467, 0.77767, 0.97233], [0.80533, 0.72233, 0.52767], [0.86133, 0.44433, 0.80567], [0.05533, 0.72233, 0.77767], [0.61133, 0.44433, 0.55567]]}, "structure_after_relaxing": {"cell_angstrom": [[7.0585, 0.0127, 0.0112], [3.2689, 6.8002, -0.0076], [0.5612, 1.4604, 9.1991]], "symbols": ["Ag", "Ag", "Ag", "Ag", "Ag", "Ag", "Sb", "Sb", "Ag", "Ag", "Ag", "Pd", "Ag", "Ag", "Sb", "Sb", "Pd", "Pd", "Pd", "Ag", "Ag", "Ag", "Ga", "Sb"], "fractional_positions": [[0.89315, 0.03995, 0.93118], [0.11941, 0.44481, 0.04896], [0.30736, 0.72308, 0.02863], [0.36319, 0.43828, 0.3064], [0.4835, 0.37914, 0.87314], [0.52111, 0.10923, 0.13663], [0.72833, 0.38628, 0.10849], [0.28816, 0.10264, 0.85542], [0.55331, 0.72376, 0.27692], [0.78902, 0.1075, 0.39508], [0.98682, 0.38989, 0.37403], [0.01891, 0.1201, 0.63973], [0.14944, 0.05679, 0.19581], [0.19006, 0.78175, 0.46295], [0.37904, 0.05576, 0.48168], [0.94433, 0.77801, 0.22079], [0.22341, 0.42032, 0.6338], [0.40913, 0.7632, 0.72266], [0.64638, 0.04544, 0.69458], [0.69431, 0.7766, 0.9586], [0.80355, 0.71496, 0.53525], [0.86136, 0.45693, 0.80284], [0.03462, 0.7624, 0.74126], [0.61209, 0.42317, 0.57518]]}, "additives_sites": "One ordered arrangement, the lowest that the learned potential PET-MAD found on relaxing candidates. It also gave the starting volume.", "run_times": ["search of arrangements with the learned potential PET-MAD (24 atoms): 83 s on 16 vCPUs (AMD EPYC).", "r²SCAN relaxation of the cell (24 atoms): 602 s on 16 vCPUs (AMD EPYC).", "r²SCAN relaxation of the cell (24 atoms): 562 s on 60 vCPUs (AMD EPYC).", "r²SCAN bands in the DFT code (24 atoms): 104 s on 60 vCPUs (AMD EPYC)."]}